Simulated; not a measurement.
{"formula": "Y3RhPt8", "space_group": "R3m", "property": "electric field gradients and quadrupole couplings", "method": {"name": "r²SCAN", "program": "dft", "known_error": "These runs use the DFT code's usual PAW data, as the ground state did."}, "notes": ["The gradients are for atoms at rest. Vzz is the tensor's principal value of largest size. A site's number counts its element's sites in the structure's order.", "Spin–orbit coupling is left out, which can move the gradients at and beside Pt. In our tests it moved some heavy elements' by next to nothing, and Bi's in Bi₂Se₃ by over half.", "The gradients are those of the magnetic state, whose order, uneven filling of the orbitals or slight distortion can give a site a gradient or an asymmetry that the structure's symmetry forbids. Where it makes a site's atoms differ, the largest is given.", "The remaining notes are on the crystal's structure and ground state.", "The magnetic orders were compared without spin–orbit coupling, which is strong on Rh, and can change which is lowest.", "r²SCAN can give a metal moments that are too large, or that the real one lacks, and can choose the wrong order."], "caution": "Some of these results are doubtful; see the notes after them.", "values": {"sites": {"Y1": {"Vzz_1e21_V_per_m2": 2.76, "asymmetry": 0.0}, "Y2": {"Vzz_1e21_V_per_m2": 1.1, "asymmetry": 0.0}, "Y3": {"Vzz_1e21_V_per_m2": 4.51, "asymmetry": 0.0}, "Rh": {"Vzz_1e21_V_per_m2": 5.02, "asymmetry": 0.0}, "Pt1": {"Vzz_1e21_V_per_m2": -12.6, "asymmetry": 0.0, "Vzz_axis": "along c"}, "Pt2": {"Vzz_1e21_V_per_m2": -22.8, "asymmetry": 0.0, "Vzz_axis": "along c"}, "Pt3": {"Vzz_1e21_V_per_m2": -21.1, "asymmetry": 0.54, "Vzz_axis": "at 34° to its shortest bond (to Pt)"}, "Pt4": {"Vzz_1e21_V_per_m2": -22.8, "asymmetry": 0.14, "Vzz_axis": "at 33° to its shortest bond (to Pt)"}}}, "structure": {"cell": {"a": 5.355, "c": 26.268}, "sites": [["Y", "3a", 0, 0, 0], ["Y", "3a", 0, 0, 0.1317], ["Y", "3a", 0, 0, 0.5238], ["Rh", "3a", 0, 0, 0.6459], ["Pt", "3a", 0, 0, 0.3206], ["Pt", "3a", 0, 0, 0.8211], ["Pt", "9b", 0.1666, 0.8334, 0.4044], ["Pt", "9b", 0.1683, 0.8317, 0.9041]], "relaxed_in": "r²SCAN", "starting_structure": "a calculated one from the Alexandria database"}, "ground_state": {"method": "r²SCAN", "program": "dft", "energy_above_hull_meV_per_atom": 86, "magnetic_order": "antiferromagnetic"}, "notes_on_the_results": {"notes": ["By Löwdin's projections in the DFT code, Pt2's d orbitals hold 8.97 electrons, and dxy + dx²−y² − (dxz + dyz)/2 − dz² is +0.15, with z along the axis of Vzz; Pt3's d orbitals hold 8.97 electrons, and dxy + dx²−y² − (dxz + dyz)/2 − dz² is +0.12, with z along the axis of Vzz; Pt4's d orbitals hold 8.94 electrons, and dxy + dx²−y² − (dxz + dyz)/2 − dz² is +0.12, with z along the axis of Vzz. These counts move charge from anions to cations, so they compare only between sites with like neighbours, and to about 0.03 electron. A positive imbalance makes Vzz more positive, but uneven p orbitals, which aren't counted, often outweigh it.", "The gradient at Pt1, Pt2, Pt3 and Pt4 is what is left of large parts that cancel.", "At Y1, Y2, Y3 and Rh, a coarser mesh of k-points may change the gradient by up to a quarter, or by 0.04 × 10²¹ V/m² where it is small.", "We haven't compared a gradient at Pt1, Pt2, Pt3 and Pt4 with measurement, so the known error doesn't cover it."]}, "run_times": {"this_property": ["r²SCAN single point with electric field gradients (24 atoms, 432 k-points, spin-polarised): 1.9 min on 16 vCPUs (Intel Xeon).", "r²SCAN single point with electric field gradients on a coarser k-mesh as a check (24 atoms, 256 k-points, spin-polarised): 73 s on 16 vCPUs (Intel Xeon).", "r²SCAN single point (24 atoms, 256 k-points, spin-polarised): 4.8 min on 16 vCPUs (Intel Xeon).", "Together these used 2.1 vCPU-hours."]}}